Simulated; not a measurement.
{"formula": "C8H12O8Si", "space_group": "P-42_1c", "property": "relaxed structure and formation energy", "method": {"name": "r²SCAN+rVV10", "program": "dft", "known_error": "On molecular and organic crystals with hydrogen in our tests, none with a Hubbard U, it put 14 formation energies 0.1 eV per atom below their measured enthalpies, and made volumes 5% too small, on average. Its competing phases and elements may have used any of our builds. Put on one zero, their energies agreed within 0.13 meV per atom in nine of ten, but about one magnetic run in fifty ended in another state."}, "notes": ["The hull is built from a list of measured and predicted phases of these elements, in the same method. Most of those were relaxed by a learned potential and then loosely by DFT, which in a few left the potential's cell as it was.", "The formation energy leaves out zero-point energy, which matters with so much hydrogen.", "The cohesive energy is relative to free atoms, and not to free molecules.", "An organic compound can lie far above the hull and still keep, since its bonds change only over high barriers.", "The groups are judged by their atoms' distances, and leave out bonds to metals.", "A label such as H1 counts that element's sites, in the structure's order.", "Our list of phases has no other structure of this formula, so none was compared.", "In a crystal of molecules, the gap in r²SCAN+rVV10 was typically 35 to 45% narrower than by G₀W₀ in our tests."], "values": {"formation_energy_eV_per_atom": -0.799, "energy_above_hull_meV_per_atom": 179, "cohesive_energy_eV_per_atom": 4.84, "band_gap_eV": 5.14, "gap_is_direct": true, "least_direct_gap_eV": 5.14, "density_g_per_cm3": 1.6, "volume_Å3_per_atom": 9.47, "magnetic_order": "none", "covalent_groups_of_non_metals_per_formula_unit": {"C8H12O8Si": 1}, "dimensions_of_bonding": 0, "is_polar": false, "nearest_neighbours_Å": {"H–C": 1.09, "C–O": 1.21, "Si–O": 1.64}, "neighbours": {"H1, H2 and H3": "1 C at 1.09 Å", "Si": "4 O at 1.64 Å [SiO₄ tetrahedron, angles 100 to 115°]", "C1": "3 H at 1.09 Å and 1 C at 1.49 Å", "C2": "2 O at 1.21 and 1.36 Å and 1 C at 1.49 Å", "O1": "1 C at 1.36 Å and 1 Si at 1.64 Å (C–O–Si 126°)", "O2": "1 C at 1.21 Å"}, "lowest_mixture_of_other_formulas": [{"formula": "H2O", "space_group": "R-3", "share_of_atoms": 0.621, "formation_energy_eV_per_atom": -1.067, "structure_is_from": "the Materials Project"}, {"formula": "C", "share_of_atoms": 0.276}, {"formula": "SiO2", "space_group": "P3_221", "share_of_atoms": 0.103, "formation_energy_eV_per_atom": -3.055, "structure_is_from": "the Materials Project"}], "energy_above_that_mixture_meV_per_atom": 179}, "structure": {"cell": {"a": 7.034, "c": 11.098}, "sites": [["H", "8e", 0.0679, 0.2147, 0.3482], ["H", "8e", 0.087, 0.6521, 0.2501], ["H", "8e", 0.1211, 0.1531, 0.7003], ["Si", "2a", 0, 0, 0], ["C", "8e", 0.0782, 0.7492, 0.3264], ["C", "8e", 0.1716, 0.6761, 0.9343], ["O", "8e", 0.0849, 0.8433, 0.9048], ["O", "8e", 0.1224, 0.681, 0.5373]], "relaxed_in": "r²SCAN+rVV10", "before_relaxation": {"source": "a measured one from the Crystallography Open Database", "space_group": "P-42_1c", "cell": {"a": 7.309, "c": 11.23}, "sites": [["H", "8e", 0.0282, 0.216, 0.3555], ["H", "8e", 0.0959, 0.6634, 0.2681], ["H", "8e", 0.1372, 0.1627, 0.692], ["Si", "2a", 0, 0, 0], ["C", "8e", 0.0977, 0.7522, 0.3335], ["C", "8e", 0.1712, 0.6925, 0.938], ["O", "8e", 0.0839, 0.8502, 0.9063], ["O", "8e", 0.1436, 0.6796, 0.5398]]}}, "measured": ["Measured at 173 K: a = 7.309 Å and c = 11.230 Å (Wicke et al., Acta Crystallographica E, 2002; COD 2201557). The relaxed volume is 8.5% smaller. In the measured cell, the relaxed fractional coordinates put every atom but H within 0.17 Å of its measured place, and every H within 0.31 Å. A measured place of H is often rough, above all where it was found with X-rays, which hardly see H and put it too near the atom that it is bonded to."], "notes_on_the_results": {"notes": ["DFT reaches this structure both by itself and after a learned potential has taken the relaxation's first steps. No distortion of lower symmetry was looked for, except any that an order of spins or orbitals brings, so the crystal may be unstable against one.", "Its volume ends 8% smaller than in the measured structure from which it began. The calculation leaves out thermal and zero-point expansion.", "The strongest bonds, judged by their lengths, form separate H₁₂SiC₈O₈ groups, and the shortest contact between those is H–O at 2.27 Å. Between atoms other than H it is O–O at 3.07 Å.", "The formation energy is relative to H₂ molecules, diamond Si, graphite and O₂ molecules.", "No moments survive from a start with parallel spins.", "The band gap is direct, at M."]}, "run_times": {"relaxation_and_ground_state": ["The learned potential PET-MAD, first guess at the structure, which DFT may not use (58 atoms): 29 s on 4 vCPUs (Intel Xeon).", "r²SCAN+rVV10 single point, 2 runs (58 atoms, spin-polarised): 12 s (16 k-points) and 16 s (18 k-points) on 16 vCPUs (AMD EPYC).", "r²SCAN+rVV10 relaxation, 4 runs (58 atoms): from 18 s (72 k-points, 2 steps) to 32 s (18 k-points, 12 steps) on 16 vCPUs (AMD EPYC), summing to 93 s.", "r²SCAN+rVV10 single point with band energies, 3 runs (58 atoms, 16 k-points): from 12 s (bands at 9 k-points) to 20 s (bands at 34 k-points) on 16 vCPUs (AMD EPYC), summing to 46 s.", "Together these used 46 vCPU-minutes."]}}